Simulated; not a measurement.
{"material": "amorphous SiO₂/largely crystalline HfO₂ with an oxide layer of 50% Ge and 50% V, at 3.6×10¹⁴ cations/cm²", "family": "thinner and thicker dipole layers between amorphous silica and largely crystalline hafnia", "design": {"dopant": "V", "codopant": "Ge", "share": 50, "cations": 4}, "added_cations_1e14_per_cm2": {"Ge": 1.81, "V": 1.81}, "method": "Learned potentials made this structure. NEP89 quenched the two films, and PET-MAD relaxed them, and then, with every mass set to 25 u, melted the middle of the stack at 5000 K, held it at 3200 K for 4.5 ps, cooled it to 1400 K in 9 ps and then to 100 K, and relaxed it. r²SCAN at 500 eV (PAW, Γ point, dipole correction) then relaxed it for up to 12 steps, towards 0.12 eV/Å. Atoms tagged 0 stayed where the potentials put them, and those tagged 2 moved as one body. The undoped stacks' and crystalline oxides' values were calculated beforehand in the DFT code, with the same PAW files. A threshold shift is the vacuum step of a blank, which is the same stack with a layer of HfO₂, less this stack's. The blank's layer has as many cations as this one. What HSE06 adds to the blank is taken from a blank with eight. No cell was tested for whether bonds still join the silica to the hafnia.", "check_against_measurements": "At this dose the method failed its check. With La, Al and Y, mean shifts from the blank were 0.165 V off, where predicting no shift gives 0.166, though the three came out in the measured order. From the stack with no layer, which wasn't the check's zero, they were 0.05 V off. The measured values were interpolated or scaled from other doses, and the other elements and quantities are unchecked at this one. No measured shift was compared for Ge. No measured shift was compared for V.", "limits": "There is no silicon channel, gate metal or fixed charge, and the layer was put at the interface by hand. The potentials have no explicit long-range electrostatics. PET-MAD's energies favour large dipoles more than r²SCAN's do, so it probably exaggerates differences between layers. The slab's free faces can set its gap. The melt's height is fixed by an assumed volume for each oxide, which the added thickness mostly repeats.", "note": "This is one small glass. Its step scatters from glass to glass by 0.6 to 1.2 V, depending on the layer, so only the mean of many is a prediction. A state's shares are as the DFT code divides it among the atoms, and another division would give other shares.", "zero_of_the_shifts": "The blank only adds HfO₂ to HfO₂, which should shift nothing, yet its vacuum step lies 0.21 ± 0.05 V from that of the stack with no layer, for an unknown cause. So the zero of these shifts is unsure by about that much, and those from the blank were mostly more negative than the measured ones. This layer's mean shift is negative from the blank and positive from the stack with no layer, so the calculation doesn't show which way it moves a threshold.", "threshold_shift_of_all_cells_V": {"mean": -0.14, "standard_error": 0.072, "cells": 121, "mean_from_the_stack_with_no_layer": 0.063}, "r2SCAN": {"vacuum_step_hafnia_less_silica_eV": -1.052, "slab_gap_eV": 2.311, "highest_filled_state_shares": {"O": 0.96, "Si": 0.0, "Hf": 0.03, "Ge": 0.0, "V": 0.01}, "lowest_empty_state_shares": {"O": 0.28, "Si": 0.01, "Hf": 0.01, "Ge": 0.02, "V": 0.68}, "threshold_shift_V": -0.519, "largest_force_left_eV_per_angstrom": 0.075, "dopants": {"Ge": {"effective_coordination_number": 3.98, "oxygen_bond_angstrom": 1.754, "share_of_its_oxygens_on_Si": 0.25, "share_of_its_oxygens_on_Hf": 0.5}, "V": {"effective_coordination_number": 3.51, "oxygen_bond_angstrom": 1.694, "share_of_its_oxygens_on_Si": 0.25, "share_of_its_oxygens_on_Hf": 0.38}}, "Si_O_Si_bridges": 46, "oxygens_on_one_Si": 4, "O_O_bonds": 0}, "structure_from_the_learned_potentials": {"cell_angstrom": [10.5, 10.5, 28.0], "elements": "O O O O O Si Si O O O O O O O Si O O Si O O O Si Si Si Si O O Si O O O Si O Si O O O O O O O Si O O O Si O Si O O Si Si O O Si O Si O O Si Si O O O Si O Si O O Si O Si Hf Hf Hf Hf Hf O O O O Hf O O Hf O Hf Hf Hf O O O O Hf O Hf O O O O O O O O O O O O O O O Hf Hf O Hf O Hf O O O Hf O Hf O O O O Hf O Hf O Hf Hf Hf O O O O O O O O O Hf Ge O V O O V O O O O Ge O O", "tags": "1110111100111110000111101000101100000110110110000100000100101100011000012121212121222121221112221112222122112112122122121111221111112122122122111111111111111", "positions_angstrom": [[3.447, 8.705, 12.568], [2.542, 7.544, 10.407], [2.093, 4.738, 10.141], [6.349, 4.383, 5.788], [6.953, 8.925, 9.405], [3.502, 7.309, 11.709], [2.27, 4.704, 11.771], [5.013, 6.878, 11.384], [3.03, 7.819, 6.14], [0.044, 4.913, 8.519], [10.424, 0.355, 9.936], [7.18, 3.082, 15.313], [7.531, 9.433, 14.871], [6.934, 4.889, 11.199], [2.789, 10.07, 11.999], [4.617, 9.996, 6.309], [5.6, 1.878, 5.794], [1.66, 4.864, 8.575], [2.139, 3.711, 7.543], [2.812, 6.072, 12.432], [7.568, 7.36, 11.436], [7.625, 3.484, 10.844], [2.484, 8.815, 9.418], [7.954, 4.515, 6.052], [6.44, 6.354, 10.847], [3.749, 8.804, 8.489], [10.024, 2.492, 7.474], [2.183, 3.877, 5.922], [6.567, 2.646, 9.992], [4.959, 3.397, 7.868], [1.202, 10.291, 12.299], [9.095, 2.453, 13.262], [3.728, 3.622, 5.492], [8.817, 10.15, 6.188], [9.662, 0.844, 5.457], [1.021, 2.878, 5.326], [1.15, 9.013, 8.487], [3.408, 3.571, 12.072], [6.383, 6.402, 9.228], [2.187, 6.271, 7.98], [0.934, 4.433, 12.638], [3.251, 2.151, 11.323], [5.723, 0.973, 8.267], [9.406, 8.589, 10.035], [2.784, 10.072, 10.371], [6.803, 7.678, 8.339], [1.872, 5.429, 5.513], [10.202, 9.527, 8.971], [5.679, 7.827, 7.17], [3.615, 0.925, 12.348], [5.149, 3.364, 6.24], [10.038, 2.383, 5.846], [9.385, 9.998, 7.69], [8.171, 4.303, 7.668], [5.798, 0.552, 6.685], [4.07, 2.122, 9.961], [9.48, 3.697, 8.416], [8.848, 3.365, 5.306], [10.112, 1.811, 12.219], [4.233, 8.568, 6.975], [7.932, 8.76, 10.725], [8.998, 3.416, 9.948], [7.244, 10.468, 6.305], [8.555, 5.945, 5.536], [9.135, 7.288, 6.255], [1.706, 2.008, 10.868], [5.337, 2.326, 9.028], [8.223, 7.359, 7.614], [0.26, 7.228, 6.433], [1.817, 6.752, 6.468], [8.934, 8.699, 5.454], [0.565, 0.948, 11.294], [0.916, 1.243, 22.258], [4.819, 4.804, 18.551], [3.511, 2.993, 21.173], [10.373, 8.194, 18.474], [8.759, 6.493, 21.149], [3.766, 9.986, 19.057], [2.394, 4.742, 20.877], [3.76, 6.526, 19.042], [7.639, 4.744, 20.865], [2.531, 2.756, 16.904], [4.882, 2.997, 22.646], [7.324, 9.987, 22.683], [6.176, 1.242, 22.269], [8.996, 9.956, 18.929], [3.512, 6.495, 21.17], [7.83, 2.926, 17.197], [8.757, 9.993, 21.148], [2.068, 2.991, 22.694], [7.859, 2.895, 12.326], [0.954, 6.314, 18.28], [3.708, 6.222, 15.158], [6.176, 4.743, 22.266], [10.126, 2.993, 22.624], [0.92, 4.74, 22.259], [8.88, 1.182, 17.082], [8.606, 1.094, 14.078], [3.236, 4.738, 17.2], [4.921, 1.249, 20.687], [4.921, 8.243, 20.686], [7.325, 6.493, 22.68], [2.067, 6.493, 22.686], [3.638, 8.264, 17.07], [7.64, 8.242, 20.862], [10.168, 1.246, 20.668], [3.769, 2.93, 18.988], [6.223, 3.068, 18.373], [10.169, 8.247, 20.67], [5.78, 5.181, 13.992], [1.238, 1.032, 16.986], [6.178, 8.24, 22.264], [7.58, 6.548, 17.472], [7.324, 2.994, 22.682], [0.92, 8.244, 22.257], [1.785, 3.125, 15.137], [3.509, 9.996, 21.169], [4.88, 9.996, 22.641], [8.893, 8.161, 17.09], [2.066, 9.994, 22.69], [2.416, 9.923, 17.486], [8.998, 6.521, 19.044], [5.09, 1.251, 18.533], [6.282, 10.051, 18.73], [10.127, 6.494, 22.624], [4.88, 6.495, 22.646], [0.948, 3.192, 18.187], [5.035, 8.195, 18.557], [1.158, 8.404, 16.844], [2.294, 6.607, 16.66], [5.929, 5.316, 16.73], [10.232, 4.741, 18.591], [8.757, 2.994, 21.15], [10.366, 1.203, 18.491], [2.393, 1.245, 20.874], [10.168, 4.741, 20.672], [7.733, 9.883, 11.909], [2.395, 8.247, 20.876], [4.919, 4.748, 20.687], [1.006, 9.926, 18.923], [10.124, 9.999, 22.623], [7.64, 1.242, 20.871], [9.043, 2.936, 19.022], [7.67, 9.865, 17.27], [0.757, 4.306, 14.4], [0.929, 5.728, 15.404], [4.885, 5.002, 15.272], [6.419, 8.188, 17.042], [4.462, 3.105, 15.44], [7.417, 10.454, 13.615], [3.732, 1.062, 17.031], [6.273, 6.437, 18.935], [8.738, 4.772, 17.151], [6.305, 1.051, 16.692], [5.823, 2.005, 15.231], [9.66, 3.529, 14.314], [5.926, 0.873, 13.879]]}, "structure_after_r2SCAN": {"cell_angstrom": [10.5, 10.5, 28.0], "elements": "O O O O O Si Si O O O O O O O Si O O Si O O O Si Si Si Si O O Si O O O Si O Si O O O O O O O Si O O O Si O Si O O Si Si O O Si O Si O O Si Si O O O Si O Si O O Si O Si Hf Hf Hf Hf Hf O O O O Hf O O Hf O Hf Hf Hf O O O O Hf O Hf O O O O O O O O O O O O O O O Hf Hf O Hf O Hf O O O Hf O Hf O O O O Hf O Hf O Hf Hf Hf O O O O O O O O O Hf Ge O V O O V O O O O Ge O O", "tags": "1110111100111110000111101000101100000110110110000100000100101100011000012121212121222121221112221112222122112112122122121111221111112122122122111111111111111", "positions_angstrom": [[3.436, 8.658, 12.553], [2.55, 7.52, 10.376], [2.075, 4.702, 10.136], [6.349, 4.383, 5.788], [6.984, 8.915, 9.39], [3.471, 7.254, 11.697], [2.19, 4.66, 11.775], [4.985, 6.782, 11.41], [3.03, 7.819, 6.14], [0.044, 4.913, 8.519], [10.383, 0.32, 9.956], [6.884, 2.558, 15.107], [7.564, 9.02, 14.721], [6.967, 4.848, 11.194], [2.774, 10.028, 12.0], [4.617, 9.996, 6.309], [5.6, 1.878, 5.794], [1.66, 4.864, 8.575], [2.139, 3.711, 7.543], [2.696, 6.056, 12.399], [7.555, 7.305, 11.405], [7.604, 3.428, 10.802], [2.48, 8.804, 9.41], [7.954, 4.515, 6.052], [6.418, 6.294, 10.841], [3.749, 8.804, 8.489], [10.024, 2.492, 7.474], [2.183, 3.877, 5.922], [6.552, 2.67, 9.9], [4.959, 3.397, 7.868], [1.186, 10.232, 12.299], [8.883, 2.238, 13.2], [3.728, 3.622, 5.492], [8.817, 10.15, 6.188], [9.662, 0.844, 5.457], [1.021, 2.878, 5.326], [1.15, 9.013, 8.487], [3.346, 3.546, 12.087], [6.355, 6.404, 9.225], [2.187, 6.271, 7.98], [0.847, 4.323, 12.6], [3.206, 2.126, 11.335], [5.723, 0.973, 8.267], [9.457, 8.482, 9.97], [2.773, 10.051, 10.375], [6.803, 7.678, 8.339], [1.872, 5.429, 5.513], [10.202, 9.527, 8.971], [5.679, 7.827, 7.17], [3.574, 0.897, 12.356], [5.149, 3.364, 6.24], [10.038, 2.383, 5.846], [9.385, 9.998, 7.69], [8.171, 4.303, 7.668], [5.798, 0.552, 6.685], [4.045, 2.112, 9.979], [9.48, 3.697, 8.416], [8.848, 3.365, 5.306], [10.018, 1.701, 12.222], [4.233, 8.568, 6.975], [7.997, 8.657, 10.658], [9.001, 3.381, 9.944], [7.244, 10.468, 6.305], [8.555, 5.945, 5.536], [9.135, 7.288, 6.255], [1.658, 1.967, 10.898], [5.294, 2.315, 9.019], [8.223, 7.359, 7.614], [0.26, 7.228, 6.433], [1.817, 6.752, 6.468], [8.934, 8.699, 5.454], [0.526, 0.894, 11.319], [0.576, 0.559, 21.984], [4.529, 4.103, 18.295], [3.17, 2.31, 20.899], [10.07, 7.528, 18.244], [8.419, 5.81, 20.876], [3.445, 9.337, 18.792], [2.054, 4.058, 20.604], [3.406, 5.88, 18.676], [7.299, 4.06, 20.591], [2.196, 2.089, 16.637], [4.541, 2.314, 22.372], [6.983, 9.304, 22.409], [5.835, 0.558, 21.995], [8.682, 9.282, 18.666], [3.171, 5.811, 20.896], [7.515, 2.262, 16.996], [8.417, 9.309, 20.875], [1.728, 2.307, 22.42], [7.694, 2.665, 12.217], [0.665, 5.67, 18.206], [3.392, 5.543, 15.013], [5.836, 4.059, 21.992], [9.786, 2.309, 22.351], [0.58, 4.057, 21.986], [8.568, 0.525, 16.84], [8.488, 0.85, 14.016], [2.941, 4.003, 17.007], [4.58, 0.566, 20.414], [4.581, 7.56, 20.412], [6.984, 5.81, 22.407], [1.726, 5.81, 22.413], [3.405, 7.68, 16.794], [7.3, 7.559, 20.588], [9.828, 0.563, 20.394], [3.439, 2.222, 18.733], [5.904, 2.408, 18.164], [9.828, 7.563, 20.396], [5.526, 4.711, 13.767], [0.907, 0.37, 16.708], [5.837, 7.557, 21.991], [7.28, 5.874, 17.213], [6.984, 2.311, 22.409], [0.58, 7.56, 21.984], [1.457, 2.576, 14.884], [3.169, 9.313, 20.895], [4.54, 9.313, 22.367], [8.614, 7.482, 16.838], [1.725, 9.31, 22.416], [2.094, 9.281, 17.232], [8.665, 5.845, 18.782], [4.753, 0.581, 18.266], [5.965, 9.39, 18.431], [9.787, 5.811, 22.35], [4.54, 5.811, 22.372], [0.624, 2.518, 17.93], [4.774, 7.566, 18.278], [0.907, 7.707, 16.698], [2.148, 5.974, 16.688], [5.615, 4.63, 16.503], [9.938, 4.095, 18.322], [8.417, 2.31, 20.876], [10.054, 0.545, 18.233], [2.052, 0.562, 20.601], [9.828, 4.058, 20.398], [7.888, 9.794, 11.81], [2.055, 7.563, 20.603], [4.578, 4.064, 20.413], [0.69, 9.296, 18.68], [9.784, 9.315, 22.349], [7.299, 0.559, 20.598], [8.726, 2.272, 18.764], [7.403, 9.192, 16.997], [0.558, 3.94, 14.303], [0.678, 5.18, 15.488], [4.617, 4.378, 15.01], [6.145, 7.523, 16.749], [4.17, 2.487, 15.116], [7.44, 10.107, 13.508], [3.419, 0.414, 16.74], [5.948, 5.788, 18.672], [8.422, 4.101, 16.917], [6.006, 0.46, 16.434], [5.563, 1.438, 14.987], [9.387, 3.378, 14.196], [5.857, 0.33, 13.636]]}, "run_times": ["melt and quench of 2 cells with the learned potential PET-MAD, 64 runs (157 atoms): 1,964 to 4,456 s each on 4 vCPUs (AMD EPYC, Intel Xeon).", "r²SCAN relaxation, 128 runs (157 atoms): 90 to 927 s each on 16 vCPUs (AMD EPYC, Intel Xeon).", "HSE06 single point, 4 runs (157 atoms): 409 to 701 s each on 16 vCPUs (AMD EPYC)."]}